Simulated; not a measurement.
{"formula": "Lu4N2S3", "space_group": "C2/m", "property": "spin–orbit splittings at the band edges", "method": {"name": "r²SCAN with spin–orbit coupling", "program": "dft", "known_error": "In our tests on 11 semiconductors with no atom heavier than tellurium, r²SCAN's split-off energies were typically 5% under the measured ones (in Carrier and Wei, arXiv:cond-mat/0403409), while its gaps are usually too narrow, and its spin splittings have had only one test against measurement (Sakano et al., arXiv:1205.3005)."}, "notes": ["The bands, and so the gap, were made self-consistent with spin–orbit coupling, with no atom moved.", "The crystal has an inversion, which with time reversal keeps every level twofold, so no band's spins are split.", "Coordinates of k are in the reciprocal axes of the conventional cell.", "The remaining notes are on the crystal's structure and ground state.", "The gap in r²SCAN is typically 20 to 30% too narrow, by our tests."], "caution": "The crystal's structure or ground state is in some doubt; see the notes after the results.", "values": {"r²SCAN_gap_without_the_coupling_eV": 1.72, "r²SCAN_gap_with_the_coupling_eV": 1.7, "valence_top_at": "zone-boundary point k = (1, 0, −0.5)", "conduction_bottom_at": "near k = (0.83, 0, 0.08)", "valence_spin_splitting_meV": 0, "valence_spin_splitting_coefficient_α_eV_Å": 0, "conduction_spin_splitting_meV": 0, "conduction_spin_splitting_coefficient_α_eV_Å": 0}, "structure": {"cell": {"a": 12.566, "b": 3.72, "c": 9.575, "beta": 127.72}, "sites": [["Lu", "4i", 0.237, 0, 0.3508], ["Lu", "4i", 0.4365, 0, 0.1471], ["N", "4i", 0.3586, 0, 0.6368], ["S", "2a", 0, 0, 0], ["S", "4i", 0.1753, 0, 0.784]], "relaxed_in": "r²SCAN", "starting_structure": "a guess, made by putting other elements into another crystal's structure, and relaxing or resizing it with learned potentials"}, "ground_state": {"method": "r²SCAN", "program": "dft", "energy_above_hull_meV_per_atom": 15, "magnetic_order": "none"}, "notes_on_the_results": {"notes": ["Without the coupling, neither edge is a threefold level that lies clear of the other bands, so no split-off energy is given.", "The remaining notes are on the crystal's structure and ground state.", "Learned potentials relaxed some other structures of this formula and put them higher, and DFT didn't calculate them, so one may still be lower."]}, "run_times": {"this_property": ["r²SCAN+SOC single point with band energies (9 atoms, 48 k-points, with a search for the band edges over many further k-points): 7 s on 16 vCPUs (AMD EPYC)."]}}